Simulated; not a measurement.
{"formula": "YAl3N4", "space_group": "Cm", "property": "a dopant's or impurity's charge states, levels and formation energy", "of": {"defect": "Cu on Y's site"}, "series": ["Guests on Y's site in YAl3N4 (Cm)", "Cu on Y's site in different crystals"], "results": {"r²SCAN": {"method": {"name": "r²SCAN supercell at one k-point, searched from several starting structures in PBEsol, corrected for its size, and set against HSE06's band edges, with the energies of the states that are stable or nearly so from a larger supercell of 144 atoms", "program": "VASP 6.6.1 for the supercells and the alignment of the band edges, and our DFT code for the host's permittivities, gap in HSE06 and competing phases, with our own scripts for the search, the relaxations and the size correction", "known_error": "As it's run here, against 45 measured levels of 3d metals on a site (19 in Si or Ge), this method was 0.21 eV off on average, or 17% of the gap (101% at worst), and mostly too high, where guessing mid-gap is 24% off. Any that it didn't find in the gap (8) count as at its edge. That missed our pass mark, since it often mistook the change from one guest to another. As it's run here, 30 levels of 3d metals were 0.19 eV from measured ones on average, or 22% of their mean depth, and mostly too high. Any that it didn't find in the gap (1) count as at its edge. The tests of the method as it's run here weren't blind: the calculation, and our rules for which values count, were refined after results on those cases had been seen, though nothing was fitted to them. With earlier builds and no larger supercell, a blind test passed our mark on 28 levels of Ti to Cu, nearly all in tetrahedral semiconductors, whose depths were 0.18 eV from measured ones on average (21% of the mean depth), though both in gaps of over 3.5 eV were 0.8 eV too high. Formation energies were checked only for 8 interstitial 3d metals in Si, and were 0.43 eV (16%) from measured ones on average, and mostly too low.", "formation_energies": "They are VASP's, all lowered by 0.03 eV, which is our DFT code's difference from it on single points at a charge of −1, each with its own elements. That is because VASP's PAW files here are lighter. At a charge of +4 the shifted energy still lies about 0.14 eV above our DFT code's."}, "values": {"host_band_gap_in_HSE06_eV": 3.71, "stable_charges": [4, 2, 0, -1, -2], "further_charges_may_be_stable": true, "transition_levels": [{"charges": "+4/+2", "above_valence_band_eV": 0.58, "below_conduction_band_eV": 3.12}, {"charges": "+2/0", "above_valence_band_eV": 0.85, "below_conduction_band_eV": 2.86}, {"charges": "0/-1", "above_valence_band_eV": 1.8, "below_conduction_band_eV": 1.91}, {"charges": "-1/-2", "above_valence_band_eV": 2.95, "below_conduction_band_eV": 0.76}], "formation_energy_with_fermi_level_at_valence_band_top_eV": {"+4": -1.41, "+3": -0.58, "+2": -0.24, "+1": 0.62, "0": 1.47, "-1": 3.26, "-2": 6.22}, "formation_energy_with_fermi_level_in_mid_gap_eV": 1.41, "growth_for_these_energies": {"favours_the_defect": "most", "chemical_potentials_from_elements_at_0_K_eV": {"Cu": 0.0, "Y": -2.89}, "in_equilibrium_with": ["the phases into which the crystal would decompose, in its place", "elemental Cu", "N₂ gas at 1000 K and 1 bar", "solid YN from the Materials Project"]}, "unpaired_electrons": {"+4": 0, "+2": null, "0": 2, "-1": 1, "-2": 0}}, "bader_charges": {"method": "Bader's partition of r²SCAN's density in our DFT code, on VASP's structures and spins, in units of e. They are usually much smaller than formal charges.", "by_the_cell's_charge": {"+4": {"guest": 0.62, "atom_that_it_replaces": 1.93, "nearest_neighbours": [{"element": "N", "count": 3, "mean_charge": -1.56, "in_the_perfect_crystal": -2.3}]}, "+2": {"guest": 0.59, "atom_that_it_replaces": 1.93, "nearest_neighbours": [{"element": "N", "count": 4, "mean_charge": -1.62, "in_the_perfect_crystal": -2.27}]}, "0": {"guest": 0.95, "atom_that_it_replaces": 1.93, "nearest_neighbours": [{"element": "N", "count": 4, "mean_charge": -2.06, "in_the_perfect_crystal": -2.27}]}, "−1": {"guest": 0.83, "atom_that_it_replaces": 1.93, "nearest_neighbours": [{"element": "N", "count": 4, "mean_charge": -2.19, "in_the_perfect_crystal": -2.27}]}, "−2": {"guest": 0.52, "atom_that_it_replaces": 1.93, "nearest_neighbours": [{"element": "N", "count": 4, "mean_charge": -2.27, "in_the_perfect_crystal": -2.27}]}}}, "second_code": {"method": "Our DFT code repeated the stable states in r²SCAN as single points on VASP's structures and spins, with its own PAW files and its own energies of the elements. It then searched each for a lower electronic state, with the spin free and the atoms held. The structures, the band edges, any change in a larger supercell and any hydrogen-like estimate are taken from the first calculation, so those aren't checked.", "levels_above_valence_band": {"(+4/+2)": {"VASP_eV": 0.58, "dft_eV": 0.62, "difference_as_percent_of_the_gap": 1.1}, "(+2/0)": {"VASP_eV": 0.85, "dft_eV": 0.88, "difference_as_percent_of_the_gap": 0.7}, "(0/−1)": {"VASP_eV": 1.8, "dft_eV": 1.8, "difference_as_percent_of_the_gap": 0.2}, "(−1/−2)": {"VASP_eV": 2.95, "dft_eV": 2.98, "difference_as_percent_of_the_gap": 0.8}}, "formation_energy_from_the_elements_in_mid_gap": {"VASP_eV": 4.33, "dft_eV": 4.3, "difference_as_percent": -0.6}, "search_by_charge": {"+4": "It found no state more than 0.05 eV lower.", "+2": "It found no state more than 0.05 eV lower.", "0": "It found no state more than 0.05 eV lower.", "−1": "It found no state more than 0.05 eV lower.", "−2": "It found no state more than 0.05 eV lower."}}, "g0w0": {"method": "Our DFT code ran G₀W₀ from r²SCAN, without spin–orbit coupling, on the host's own cell, with a k-mesh of 4×3×4, and on the defect's closed shells, with the supercell's 72 sites and one k-point. A closed shell's quasiparticle gives the level with the atoms held, and our own code corrects that for the cell's size, taking its charge as a point. VASP's energy of the relaxation that follows is added where an electron leaves, and subtracted where one arrives. A level that takes several electrons at once is the mean of its steps. These levels weren't converged in the cell's size or checked against measurements, and a d or f level can depend strongly on the functional from which G₀W₀ starts.", "host's_gap_eV": 4.09, "levels": {"(+4/+2)": {"r²SCAN's_level_as_percent_of_HSE06's_gap": 16, "G₀W₀'s_level_above_its_valence_band_eV": 0.39, "as_percent_of_its_gap": 10, "steps": [{"from_charge": 4, "to_charge": 3, "G₀W₀'s_level_with_the_atoms_held_eV": 1.07, "r²SCAN's_relaxation_energy_eV": 0.6, "change_in_a_larger_supercell_eV": 0.29}, {"from_charge": 2, "to_charge": 3, "G₀W₀'s_level_with_the_atoms_held_eV": -0.43, "r²SCAN's_relaxation_energy_eV": 0.01, "change_in_a_larger_supercell_eV": 0.44}]}, "(−1/−2)": {"r²SCAN's_level_as_percent_of_HSE06's_gap": 80, "G₀W₀'s_level_above_its_valence_band_eV": 3.15, "as_percent_of_its_gap": 77, "steps": [{"from_charge": -2, "to_charge": -1, "G₀W₀'s_level_with_the_atoms_held_eV": 2.71, "r²SCAN's_relaxation_energy_eV": 0.51, "change_in_a_larger_supercell_eV": -0.06}]}}}}, "HSE06": {"method": {"name": "HSE06 supercell at one k-point, with the atoms relaxed from where r²SCAN left them after a search in PBEsol, and also from where the other hybrid did, and corrected for its size, with r²SCAN's changes of energy in a larger supercell of 144 atoms", "program": "Our DFT code, after the semilocal runs in VASP 6.6.1, with our own scripts for the search, the relaxations and the size correction", "known_error": "As it's run here, against 45 measured levels of 3d metals on a site (19 in Si or Ge), this method was 0.18 eV off on average, or 16% of the gap (101% at worst), where guessing mid-gap is 24% off. Any that it didn't find in the gap (7) count as at its edge. That missed our pass mark, since it often mistook the change from one guest to another. As it's run here, 30 levels of 3d metals were 0.18 eV from measured ones on average, or 21% of their mean depth. Any that it didn't find in the gap (5) count as at its edge. The tests of the method as it's run here weren't blind: the calculation, and our rules for which values count, were refined after results on those cases had been seen, though nothing was fitted to them."}, "values": {"host_band_gap_eV": 3.73, "stable_charges": [4, 2, 0, -1, -2], "further_charges_may_be_stable": true, "transition_levels": [{"charges": "+4/+2", "above_valence_band_eV": 0.73, "below_conduction_band_eV": 3.0}, {"charges": "+2/0", "above_valence_band_eV": 0.94, "below_conduction_band_eV": 2.79}, {"charges": "0/-1", "above_valence_band_eV": 1.38, "below_conduction_band_eV": 2.35}, {"charges": "-1/-2", "above_valence_band_eV": 2.92, "below_conduction_band_eV": 0.81}], "capture_of_a_carrier": {"charge_before": 0, "captures": "electron", "zero_phonon_line_eV": 2.35, "relaxation_energy_eV": 0.54, "mean_phonon_energy_meV": 74, "huang_rhys_factor": 7.3, "classical_barrier_to_nonradiative_capture_eV": 1.52, "emission_peak_if_radiative_eV": 1.81, "emission_width_at_300_K_eV": 0.5}}}, "DD-RSH-CAM": {"method": {"name": "DD-RSH-CAM supercell at one k-point, with the atoms relaxed from where r²SCAN left them after a search in PBEsol, and also from where the other hybrid did, and from its own state with a further hole, and corrected for its size, with r²SCAN's changes of energy in a larger supercell of 144 atoms", "program": "Our DFT code, after the semilocal runs in VASP 6.6.1, with our own scripts for the search, the relaxations and the size correction", "known_error": "As it's run here, against 42 measured levels of 3d metals on a site (19 in Si or Ge), this method was 0.23 eV off on average, or 19% of the gap (89% at worst), where guessing mid-gap is 24% off. Any that it didn't find in the gap (7) count as at its edge. That missed our pass mark, since it often mistook the change from one guest to another. It gave no value for 3 more. As it's run here, 27 levels of 3d metals were 0.44 eV from measured ones on average, or 51% of their mean depth. We count that as a miss. Any that it didn't find in the gap (7) count as at its edge. It gave no value for 3 more, which may be the harder ones. The tests of the method as it's run here weren't blind: the calculation, and our rules for which values count, were refined after results on those cases had been seen, though nothing was fitted to them."}, "values": {"host_band_gap_eV": 4.26, "stable_charges": [4, 2, 0, -1], "further_charges_may_be_stable": true, "transition_levels": [{"charges": "+4/+2", "above_valence_band_eV": 1.05, "below_conduction_band_eV": 3.21}, {"charges": "+2/0", "above_valence_band_eV": 1.23, "below_conduction_band_eV": 3.03}, {"charges": "0/-1", "above_valence_band_eV": 1.64, "below_conduction_band_eV": 2.62}], "capture_of_a_carrier": {"charge_before": 0, "captures": "electron", "zero_phonon_line_eV": 2.62, "relaxation_energy_eV": 0.74, "mean_phonon_energy_meV": 69, "huang_rhys_factor": 10.7, "classical_barrier_to_nonradiative_capture_eV": 1.2, "emission_peak_if_radiative_eV": 1.88, "emission_width_at_300_K_eV": 0.57}}}}, "formation_energy_from_the_elements_in_mid_gap": {"about": "The guest comes from its element at 0 K, and any atom that it replaces returns to its own, so no compound limits their chemical potentials. The Fermi level is in the middle of HSE06's gap, and each method has its own lowest charge there. The elements have r²SCAN's structures and magnetic orders in each method, but for weak moments and moves worth under 0.05 eV, and any change that r²SCAN found in a larger supercell is added in each, unless the notes on HSE06 say otherwise. Unless it's noted otherwise, the r²SCAN and rev-vdW-DF2 values are VASP's, shifted by our DFT code's difference from it on single points in r²SCAN. The HSE06 value comes from the same code and supercells as its levels, with no dispersion forces. The rev-vdW-DF2 value comes from single points in VASP on r²SCAN's structures and spins, at each charge within 0.5 eV of the lowest in r²SCAN. HSE06's and rev-vdW-DF2's formation energies haven't been checked against measurements. HSE06's value rests on elemental Y, and a hybrid is poorly suited to a metal with partly filled d bands.", "r²SCAN": {"program": "VASP, shifted towards our DFT code", "charge": -1, "energy_eV": 4.3}, "HSE06": {"program": "our DFT code", "charge": -1, "energy_eV": 4.2, "by_charge_with_fermi_level_at_valence_band_top_eV": {"+4": 1.35, "+2": 2.81, "0": 4.68, "−1": 6.07, "−2": 8.98}}, "rev-vdW-DF2": {"program": "VASP, shifted towards our DFT code", "charge": -1, "energy_eV": 4.12}, "agreement": {"on_the_sign": "they agree", "spread_eV": 0.18, "spread_as_percent_of_the_mean_size": 4}}, "explaining_quantities": {"about": "These are for the first supercell, and the charges that came out stable, except those whose energy is only an estimate. Each functional relaxes from the last one's structure, and stops once it's predicted to gain under 8 meV more (16 in r²SCAN, after its first step), so distances may be a few hundredths of an Å off its own minimum, or still the last one's. One k-point can split bonds that should be equal, by as much as 6% for a soft centre in a narrow gap, and so a splitting of that size doesn't show a real distortion. A guest's move off its site may be false too. Orbitals are Kohn–Sham ones at the supercell's one k-point, which misses the band edges, and count from that functional's own valence-band top with no correction for the cell's charge, so they aren't transition levels. The nearest atoms needn't all be bonded.", "host_band_edges_on_r²SCAN's_structure_with_the_mean_potentials_aligned": {"r²SCAN": {"valence_band_top_eV": 0.0, "conduction_band_bottom_eV": 2.99}, "HSE06": {"valence_band_top_eV": -0.67, "conduction_band_bottom_eV": 3.04}}, "host_static_permittivity_in_r²SCAN_principal_values": [9.7, 9.8, 11.6], "r²SCAN": {"moments_and_shares": "within VASP's atomic spheres", "nearest_atoms_of_the_replaced_atom_Å": {"N": [2.13, 2.13, 2.2, 2.21]}, "by_charge": {"+4": {"nearest_atoms_Å": {"N": [1.9, 1.9, 1.94, 2.41]}, "guest_off_its_site_Å": 0.68, "largest_move_of_a_host_atom_Å": 1.74, "the_cell's_moment_μB": 0, "highest_filled_orbital": {"eV": -0.16, "percent_on_the_guest": 12}, "lowest_empty_orbital": {"eV": 1.19, "percent_on_the_guest": 21}}, "+2": {"is_settled": false, "nearest_atoms_Å": {"N": [1.9, 1.92, 2.07, 2.12]}, "guest_off_its_site_Å": 0.54, "largest_move_of_a_host_atom_Å": 0.98, "the_cell's_moment_μB": 0, "highest_filled_orbital": {"eV": 0.22, "percent_on_the_guest": 48}, "lowest_empty_orbital": {"eV": 0.83, "percent_on_the_guest": 25}}, "0": {"no_atom_moved_in_this_functional": true, "nearest_atoms_Å": {"N": [1.94, 1.94, 2.03, 2.03]}, "guest_off_its_site_Å": 0.06, "largest_move_of_a_host_atom_Å": 0.26, "the_cell's_moment_μB": 2, "moment_on_the_guest_μB": 0.67, "highest_filled_orbital": {"eV": 0.36, "percent_on_the_guest": 36}, "lowest_empty_orbital": {"eV": 0.92, "percent_on_the_guest": 50}}, "-1": {"nearest_atoms_Å": {"N": [1.94, 1.94, 2.08, 2.15]}, "guest_off_its_site_Å": 0.1, "largest_move_of_a_host_atom_Å": 0.21, "the_cell's_moment_μB": 1, "moment_on_the_guest_μB": 0.48, "highest_filled_orbital": {"eV": 1.06, "percent_on_the_guest": 59}, "lowest_empty_orbital": {"eV": 1.68, "percent_on_the_guest": 57}}, "-2": {"no_atom_moved_in_this_functional": true, "nearest_atoms_Å": {"N": [2.05, 2.06, 2.08, 2.13]}, "guest_off_its_site_Å": 0.13, "largest_move_of_a_host_atom_Å": 0.15, "the_cell's_moment_μB": 0, "highest_filled_orbital": {"eV": 2.02, "percent_on_the_guest": 80}, "lowest_empty_orbital": {"eV": 3.87, "percent_on_the_guest": 0}}}}, "HSE06": {"moments_and_shares": "Hirshfeld's and Voronoi's, in our DFT code", "nearest_atoms_of_the_replaced_atom_Å": {"N": [2.12, 2.12, 2.19, 2.21]}, "by_charge": {"+4": {"nearest_atoms_Å": {"N": [1.85, 1.87, 2.49], "Al": [2.42]}, "guest_off_its_site_Å": 1.08, "largest_move_of_a_host_atom_Å": 1.73, "the_cell's_moment_μB": 0, "highest_filled_orbital": {"eV": -0.15, "percent_on_the_guest": 5}, "lowest_empty_orbital": {"eV": 2.6, "percent_on_the_guest": 3}}, "+2": {"nearest_atoms_Å": {"N": [1.91, 1.92, 2.09, 2.1]}, "guest_off_its_site_Å": 0.55, "largest_move_of_a_host_atom_Å": 1.0, "the_cell's_moment_μB": 0, "highest_filled_orbital": {"eV": 0.11, "percent_on_the_guest": 22}, "lowest_empty_orbital": {"eV": 2.06, "percent_on_the_guest": 18}}, "0": {"nearest_atoms_Å": {"N": [1.94, 1.94, 2.0, 2.01]}, "guest_off_its_site_Å": 0.06, "largest_move_of_a_host_atom_Å": 0.25, "the_cell's_moment_μB": 2, "moment_on_the_guest_μB": 0.78, "highest_filled_orbital": {"eV": 0.18, "percent_on_the_guest": 16}, "lowest_empty_orbital": {"eV": 2.05, "percent_on_the_guest": 26}}, "-1": {"nearest_atoms_Å": {"N": [1.93, 1.93, 2.09, 2.15]}, "guest_off_its_site_Å": 0.09, "largest_move_of_a_host_atom_Å": 0.19, "the_cell's_moment_μB": 1, "moment_on_the_guest_μB": 0.64, "highest_filled_orbital": {"eV": 0.61, "percent_on_the_guest": 24}, "lowest_empty_orbital": {"eV": 3.03, "percent_on_the_guest": 57}}, "-2": {"nearest_atoms_Å": {"N": [2.07, 2.07, 2.1, 2.16]}, "guest_off_its_site_Å": 0.12, "largest_move_of_a_host_atom_Å": 0.14, "the_cell's_moment_μB": 0, "highest_filled_orbital": {"eV": 1.75, "percent_on_the_guest": 52}, "lowest_empty_orbital": {"eV": 4.66, "percent_on_the_guest": 0}}}}, "DD-RSH-CAM": {"moments_and_shares": "Hirshfeld's and Voronoi's, in our DFT code", "nearest_atoms_of_the_replaced_atom_Å": {"N": [2.12, 2.12, 2.19, 2.21]}, "by_charge": {"+4": {"nearest_atoms_Å": {"N": [1.86, 1.88, 2.5], "Al": [2.43]}, "guest_off_its_site_Å": 1.08, "largest_move_of_a_host_atom_Å": 1.76, "the_cell's_moment_μB": 0, "highest_filled_orbital": {"eV": -0.16, "percent_on_the_guest": 2}, "lowest_empty_orbital": {"eV": 3.49, "percent_on_the_guest": 3}}, "+2": {"nearest_atoms_Å": {"N": [1.88, 1.88, 2.1, 2.1]}, "guest_off_its_site_Å": 0.58, "largest_move_of_a_host_atom_Å": 0.93, "the_cell's_moment_μB": 2, "moment_on_the_guest_μB": 0.9, "highest_filled_orbital": {"eV": -0.07, "percent_on_the_guest": 0}, "lowest_empty_orbital": {"eV": 2.98, "percent_on_the_guest": 12}}, "0": {"nearest_atoms_Å": {"N": [1.98, 1.99, 2.02, 2.02]}, "guest_off_its_site_Å": 0.18, "largest_move_of_a_host_atom_Å": 0.27, "the_cell's_moment_μB": 2, "moment_on_the_guest_μB": 0.92, "highest_filled_orbital": {"eV": 0.08, "percent_on_the_guest": 3}, "lowest_empty_orbital": {"eV": 2.63, "percent_on_the_guest": 6}}, "-1": {"nearest_atoms_Å": {"N": [1.95, 1.95, 2.1, 2.14]}, "guest_off_its_site_Å": 0.07, "largest_move_of_a_host_atom_Å": 0.16, "the_cell's_moment_μB": 1, "moment_on_the_guest_μB": 0.87, "highest_filled_orbital": {"eV": 0.34, "percent_on_the_guest": 5}, "lowest_empty_orbital": {"eV": 5.25, "percent_on_the_guest": 1}}}}}, "structure": {"host": {"relaxed_in": "r²SCAN", "relaxed_by": "our DFT code", "cell": {"a": 11.845, "b": 3.271, "c": 5.736, "beta": 118.34}, "sites": [["Y", "2a", 0, 0, 0], ["Al", "2a", 0.2359, 0, 0.8852], ["Al", "2a", 0.4979, 0, 0.4855], ["Al", "2a", 0.7508, 0, 0.414], ["N", "2a", 0.053, 0, 0.6809], ["N", "2a", 0.3036, 0, 0.2896], ["N", "2a", 0.5731, 0, 0.2669], ["N", "2a", 0.7878, 0, 0.784]], "starting_structure": "an ordered model of a disordered alloy, made by putting other elements into a structure from the Materials Project or the Crystallography Open Database and relaxing it with the learned potential PET-OMat"}, "defect_in_r²SCAN": {"supercell_vectors_Å": [[0.0, -9.812, 0.0], [9.133, 0.0, 5.029], [-8.634, -4.906, 5.067]], "the_16_nearest_atoms_from_the_guest_by_charge_Å": {"+4": [["N", 1.6, 0.02, -1.04], ["N", -1.84, 0.03, -0.5], ["N", 1.01, 0.03, 1.65], ["N", 0.54, 1.23, 1.99], ["Al", -0.89, 0.04, -2.52], ["Y", 0.4, -2.86, 0.79], ["Al", -2.5, -1.66, 0.15], ["Al", 1.61, -1.62, -2.02], ["Al", 1.58, 1.69, -1.99], ["N", 2.46, 0.0, 1.82], ["Al", -2.51, 1.78, 0.15], ["Al", 3.26, 0.02, -0.11], ["Y", 0.35, 3.2, 0.7], ["N", -0.06, -1.62, -3.07], ["N", -0.08, 1.72, -3.07], ["N", -1.54, -3.17, -0.39]], "+2, not settled": [["N", 1.6, 0.01, -1.02], ["N", -1.82, 0.01, -0.59], ["N", 0.28, -0.64, 1.95], ["N", 0.29, 0.71, 1.98], ["Al", -1.21, 0.01, -2.47], ["Al", 1.45, -1.6, -2.07], ["Al", 1.45, 1.63, -2.06], ["Y", 0.15, -2.95, 0.67], ["Y", 0.15, 2.98, 0.67], ["Al", -2.69, -1.6, -0.03], ["Al", -2.69, 1.63, -0.03], ["Al", 3.24, 0.01, -0.04], ["N", -0.27, -1.62, -3.14], ["N", -0.27, 1.65, -3.14], ["Al", -1.39, -1.47, 3.01], ["Al", -1.39, 1.5, 3.01]], "0": [["N", 0.16, -1.39, 1.34], ["N", 0.16, 1.39, 1.34], ["N", -1.75, 0.0, -1.02], ["N", 1.39, -0.01, -1.48], ["Al", 3.07, 0.0, -0.47], ["Y", 0.06, -3.15, 0.07], ["Y", 0.05, 3.15, 0.07], ["Al", -1.27, 0.0, -2.9], ["Al", -2.72, -1.62, -0.49], ["Al", -2.72, 1.63, -0.49], ["Al", -1.31, -1.56, 2.48], ["Al", -1.31, 1.56, 2.48], ["Al", 1.87, -1.55, 2.13], ["Al", 1.87, 1.55, 2.12], ["Al", 1.36, 1.62, -2.52], ["Al", 1.36, -1.63, -2.52]], "-1": [["N", 0.24, -1.43, 1.29], ["N", 0.23, 1.44, 1.29], ["N", -1.78, 0.0, -1.07], ["N", 1.49, 0.0, -1.54], ["Al", -1.23, -1.56, 2.41], ["Al", -1.24, 1.57, 2.41], ["Y", 0.11, -3.15, 0.0], ["Y", 0.11, 3.15, 0.0], ["Al", -2.67, -1.6, -0.57], ["Al", 3.12, 0.0, -0.55], ["Al", -1.24, 0.0, -2.91], ["Al", -2.67, 1.6, -0.56], ["Al", 1.93, 1.55, 2.06], ["Al", 1.93, -1.55, 2.06], ["N", 2.98, 0.0, 1.49], ["Al", 1.44, 1.6, -2.56]], "-2": [["N", 0.25, 1.49, 1.39], ["N", 0.25, -1.5, 1.39], ["N", -1.83, 0.0, -1.0], ["N", 1.53, -0.01, -1.49], ["Al", -1.23, -0.01, -2.8], ["Y", 0.12, 3.13, 0.07], ["Al", -2.66, 1.6, -0.47], ["Al", 3.11, 0.0, -0.45], ["Al", -2.66, -1.6, -0.47], ["Y", 0.12, -3.15, 0.07], ["Al", -1.21, 1.57, 2.48], ["Al", -1.2, -1.58, 2.48], ["Al", 1.91, 1.56, 2.13], ["Al", 1.91, -1.57, 2.13], ["Al", 1.45, 1.59, -2.47], ["Al", 1.45, -1.61, -2.47]]}}}, "notes": {"on all the methods": ["Charges from +4 to −4 were calculated, in a supercell of 72 atoms whose images lie 9.8 Å apart. There, at one mean-value k-point, away from Γ, VASP relaxed 114 defect structures with PBEsol, and then, with r²SCAN, the best at each charge that the defect held. A relaxation stops, often at its first step in the second functional, once it is predicted to gain under 4 meV more in the first or 8 meV in the second (16 after its first step), and that gain is counted. One that runs out of steps may have up to 50 meV left. The size correction (after Kumagai and Oba) uses a static permittivity of 9.7 to 11.6 by axis. Of the structures in PBEsol, 52 began from random distortions, at charges of +4, +3, +2, +1, 0, −1 and −2, and 22 of these came to no usable end. Where PBEsol left other forms near the best there, the lowest few were relaxed in r²SCAN too. Last, eight in PBEsol began from the best structure of a nearby charge. That stage found no clearly lower state that is counted.", "No charge more positive than +4 was calculated, though it may reach one, so a level may be missing, and the formation energy too high.", "At a charge of +4 the larger supercell changed the energy by far more than is usual, so the two cells may have relaxed to different structures, and the energies and levels there are less sure.", "Only the nearest neighbours are listed, so longer bonds may be left out.", "Every value leaves out spin–orbit coupling, which in r²SCAN hardly changes the host's gap.", "The host was relaxed with its symmetry kept. On a coarser k-mesh that both codes took, VASP's gap with the supercell's PAW files differs from our DFT code's in HSE06 by −0.021 eV (−0.6%), and in DD-RSH-CAM by −0.032 eV (−0.8%).", "DD-RSH-CAM's share of exact exchange comes from the electronic permittivity in r²SCAN, and wasn't made self-consistent. Fitted to the screening in the random-phase approximation on r²SCAN's bands, its inverse range is 1.39 Å⁻¹.", "The search can still miss a lower structure. In 91 settled defects of a random sample, twelve further random starting structures at each charge that they held lowered the least energy at some Fermi level by over 0.1 eV in 11, in r²SCAN's first supercell. The median of those falls was 0.4 eV (17% of the gap), and the largest 1.9 eV. Counting unstable charges too, 27 of 424 states fell by over 0.1 eV. This record's values include no such further random structures.", "To scale any error here, 0.1 eV is 2.7% of this crystal's gap in HSE06. The tests and other runs of ours that the methods' notes cite mostly used earlier builds of the programs."], "on r²SCAN": ["Aligned by the mean electrostatic potential, HSE06's valence-band top lies 0.67 eV below r²SCAN's, and its conduction-band bottom 0.05 eV above r²SCAN's, whose gap is 2.99 eV with the supercell's settings. Unless it is said below, a deep level stays put while those edges move, so its depth changes by that edge's shift.", "With r²SCAN, VASP also relaxed the states that are stable or nearly so in a larger supercell, of 144 atoms whose images lie 12.4 Å apart, and corrected them likewise. That changed their energies by −1.11 eV at +4, −0.81 eV at +3, −0.38 eV at +2, −0.08 eV at +1, −0.12 eV at 0, −0.15 eV at −1 and −0.22 eV at −2. The results include those changes, while the structures and the relaxation that follows a capture are the first cell's. Any other charge takes the change of the nearest one that was repeated. Counting from the valence-band top, the first cell alone gave (+4/+2) at 0.22 eV; (+2/+1) at 0.56 eV; (+1/0) at 0.89 eV; (0/−1) at 1.83 eV; (−1/−2) at 3.01 eV. A still larger cell might move (+4/+2), (+2/0) and the formation energy by up to as much again, either way.", "The level (+4/+2) takes more than one electron at once (negative U), and there the charge +3 lies 0.24 eV higher. The level (+2/0) takes more than one electron at once, but there the charge +1 lies 0.01 eV higher, so near that a negative U isn't shown.", "At a charge of −2, it has 4 N at 2.05 to 2.13 Å, where Y had 4 N at 2.12 to 2.21 Å. At a charge of −1, with one unpaired electron and 55% of the atoms' spin on one Cu, it has 4 N at 1.94 to 2.15 Å, where Y had 4 N at 2.12 to 2.21 Å. At a charge of 0, with two unpaired electrons and 40% of the atoms' spin on one Cu, it has 4 N at 1.94 to 2.03 Å, where Y had 4 N at 2.12 to 2.21 Å. At a charge of +2, it has 4 N at 1.90 to 2.12 Å, where Y had 4 N at 2.12 to 2.21 Å, and lies 0.5 Å off the site, and 2 N atoms have moved 0.9 to 1.0 Å off their sites, and two N have formed a bond of 1.35 Å. At a charge of +4, it has 3 N at 1.90 to 1.94 Å, where Y had 4 N at 2.12 to 2.21 Å (of which 1 N is now 2.41 Å away), and lies 0.7 Å off the site, and one N atom has moved 1.7 Å off its site, and two N have formed a bond of 1.34 Å.", "These energies put the crystal 276 meV per atom above its competing phases of other formulas, so it is taken as level with them, which narrows the chemical potentials' range or fixes them.", "Of that relaxation, 0.19 eV is the correction for the cell's size, mostly for the ions' polarisation beyond it. The motion and its forces are only those within the cell. By the forces that set off that motion, the phonons' mean energy is 74 meV, and so the Huang–Rhys factor is 5.7. That makes the band 0.42 eV wide at half its height in the cold, and 0.44 eV at 300 K. The two states' parabolas cross 1.3 eV up, which is the classical barrier to capture without light. Any error in HSE06's gap passes into these energies. Stiff modes rule the phonons' mean energy, so the Huang–Rhys factor is a lower bound. This isn't the light of a transition within Cu's own d or f shells, which wasn't calculated. In our tests of an earlier version of this method in GaN, emission peaks were 0.15 to 0.9 eV too low, or 4 to 26% of its gap.", "Where Cu has a partly filled d or f shell, its levels are less sure, since r²SCAN misplaces such a shell. The spin isn't settled, since in the first supercell, with two unpaired electrons the charge of +2 lies only about 0.07 eV higher than with none.", "N₂ is taken as no richer than at 1000 K and 1 bar, and all else is at 0 K. With the Fermi level less than 0.35 eV above the valence-band top, or less than 0.60 eV below the conduction-band bottom, its energy is below zero, so it would form until it had pushed the Fermi level back. No growth is in equilibrium with so unstable a crystal. ", "The size correction reaches 2.6 eV in the first supercell, so the energy at a charge of +4 is less sure. The level (+4/+2) lies inside r²SCAN's own valence band, and would leave the gap if it moved with that edge to HSE06's. HSE06 often makes so wide a gap too narrow, by a few tenths of an eV or, in the widest, by over 2 eV, so levels may lie further from one edge or both than is given, and one just inside the true gap may be missed. The edges' error also passes into the formation energies of charged states, and of those with a shallow or localised carrier.", "The chemical potentials rest on energies at 0 K in r²SCAN, by our DFT code, of the elements, the host and any competing phases, each relaxed within its symmetry and searched for lower magnetic states in small cells. Those phases were picked from lists of known and predicted crystals by earlier calculations and learned potentials' estimates, so one may have been missed. Unmeasured cells that seem to be only the host with a little of the guest weren't counted."], "on HSE06": ["Our DFT code then relaxed the perfect cell and eleven of the defect's structures in HSE06, on the same lattice. The perfect cell's atoms moved by up to 0.01 Å, which gained 0.02 eV, and the defect's structures were given the same moves beforehand. The valence-band top and the gap of 3.73 eV are HSE06's by our DFT code for the crystal's own cell, whose atoms were relaxed likewise, but on a k-mesh and with its symmetry kept. That widened the gap by 0.02 eV.", "At each structure's end our DFT code searched for a lower electronic state, with the net spin free. The atoms were held in that search, so it can miss a state that is lower only once they have moved. For the states that count it found none more than 0.03 eV lower.", "At a charge of +4 the defect was also relaxed from the structure and spin that it first had in DD-RSH-CAM, which gave the state that counts, whose gain on relaxing is from there. At a charge of +2 the defect was also relaxed from the structure and spin that it first had in DD-RSH-CAM, which gave no clearly lower state that it holds tightly.", "With r²SCAN, VASP also relaxed the states that are stable or nearly so in a larger supercell, of 144 atoms whose images lie 12.4 Å apart, and corrected them likewise. That changed their energies by −1.11 eV at +4, −0.81 eV at +3, −0.38 eV at +2, −0.08 eV at +1, −0.12 eV at 0, −0.15 eV at −1 and −0.22 eV at −2. HSE06 wasn't run in that cell, and its energies at those charges are given the same changes. A still larger cell might move a level by up to as much again, either way. Any other charge takes the change of the nearest one that was repeated.", "As the Fermi level rises through the gap, the defect's charge goes from +4 to +2, then 0, then −1, then −2. (+4/+2) lies 0.73 eV above the valence-band top and 3.00 eV below the conduction-band bottom. It takes more than one electron at once, but there the charge +3 lies 0.05 eV higher, so near that a negative U isn't shown. (+2/0) lies 0.94 eV above the valence-band top and 2.79 eV below the conduction-band bottom. It takes more than one electron at once (negative U), and there the charge +1 lies 0.13 eV higher. (0/−1) lies 1.38 eV above the valence-band top and 2.35 eV below the conduction-band bottom. (−1/−2) lies 2.92 eV above the valence-band top and 0.81 eV below the conduction-band bottom.", "Counting from the valence-band top, the study from r²SCAN's energies, in HSE06's gap of 3.71 eV on r²SCAN's structure, has (+4/+2) at 0.58 eV; (+2/0) at 0.85 eV; (0/−1) at 1.80 eV; (−1/−2) at 2.95 eV.", "At a charge of −2, it has 4 N at 2.07 to 2.16 Å, where Y had 4 N at 2.12 to 2.21 Å. At a charge of −1, with one unpaired electron and 64% of the atoms' spin on one Cu, it has 4 N at 1.93 to 2.15 Å, where Y had 4 N at 2.12 to 2.21 Å. At a charge of 0, with two unpaired electrons and 39% of the atoms' spin on one Cu, it has 4 N at 1.94 to 2.01 Å, where Y had 4 N at 2.12 to 2.21 Å. At a charge of +4, it has 2 N at 1.86 Å, where Y had 4 N at 2.12 to 2.21 Å (of which 2 N are now 2.49 to 2.69 Å away), and lies 1.1 Å off the site, and one N atom has moved 1.7 Å off its site, and two N have formed a bond of 1.26 Å.", "The defect's own relaxation in HSE06 gained 0.03 eV at +4, 0.07 eV at +3, 0.09 eV at +2, 0.03 eV at +1, 0.01 eV at 0, 0.01 eV at −1 and 0.02 eV at −2.", "At a charge of 0 the defect can capture an electron from the conduction-band bottom, which frees 2.35 eV. The atoms then move, by 1.3 amu^½ Å in mass-weighted distance, and give 0.54 eV to phonons, so the emission peaks at 1.81 eV. Of that relaxation, 0.21 eV is the correction for the cell's size, mostly for the ions' polarisation beyond it. The motion and its forces are only those within the cell. By the forces that set off that motion, the phonons' mean energy is 74 meV, and so the Huang–Rhys factor is 7.3. That makes the band 0.47 eV wide at half its height in the cold, and 0.50 eV at 300 K. The two states' parabolas cross 1.5 eV up, which is the classical barrier to capture without light. Any error in HSE06's gap passes into these energies. Stiff modes rule the phonons' mean energy, so the Huang–Rhys factor is a lower bound. This isn't the light of a transition within Cu's own d or f shells, which wasn't calculated. This hybrid's light, as it's calculated here, wasn't checked against measurement.", "Where Cu has a partly filled d or f shell, its levels are less sure, since its starting structures and spins come from semilocal functionals, and a hybrid too can misplace such a shell.", "HSE06 often makes so wide a gap too narrow, by a few tenths of an eV or, in the widest, by over 2 eV, so levels may lie further from one edge or both than is given, and one just inside the true gap may be missed."], "on DD-RSH-CAM": ["Our DFT code then relaxed the perfect cell and eleven of the defect's structures in DD-RSH-CAM, on the same lattice. The perfect cell's atoms moved by up to 0.01 Å, which gained 0.03 eV, and the defect's structures were given the same moves beforehand. The valence-band top and the gap of 4.26 eV are DD-RSH-CAM's by our DFT code for the crystal's own cell, whose atoms were relaxed likewise, but on a k-mesh and with its symmetry kept. That widened the gap by 0.04 eV. DD-RSH-CAM's share of exact exchange falls from 100% at short range to 20% at long range, which is the inverse of the crystal's electronic permittivity, and is half way between at 0.3 Å.", "At each structure's end our DFT code searched for a lower electronic state, with the net spin free. The atoms were held in that search, so it can miss a state that is lower only once they have moved. For the states that count it found none more than 0.03 eV lower.", "At a charge of +4 the defect was also relaxed from the structure and spin that it first had in HSE06, which gave no clearly lower state that it holds tightly. At a charge of +1 the defect was also relaxed from this hybrid's state at a charge of 0, with a further hole put on another N nearby, which gave no clearly lower state with that hole trapped.", "With r²SCAN, VASP also relaxed the states that are stable or nearly so in a larger supercell, of 144 atoms whose images lie 12.4 Å apart, and corrected them likewise. That changed their energies by −1.11 eV at +4, −0.81 eV at +3, −0.38 eV at +2, −0.08 eV at +1, −0.12 eV at 0, −0.15 eV at −1 and −0.22 eV at −2. DD-RSH-CAM wasn't run in that cell, and its energies at those charges are given the same changes. A still larger cell might move a level by up to as much again, either way. Any other charge takes the change of the nearest one that was repeated.", "As the Fermi level rises through the gap, the defect's charge goes from +4 to +2, then 0, then −1. (+4/+2) lies 1.05 eV above the valence-band top and 3.21 eV below the conduction-band bottom. It takes more than one electron at once (negative U), and there the charge +3 lies 0.18 eV higher. (+2/0) lies 1.23 eV above the valence-band top and 3.03 eV below the conduction-band bottom. It takes more than one electron at once (negative U), and there the charge +1 lies 0.24 eV higher. (0/−1) lies 1.64 eV above the valence-band top and 2.62 eV below the conduction-band bottom.", "Counting from the valence-band top, the study from r²SCAN's energies, in HSE06's gap of 3.7 eV, has (+4/+2) at 0.58 eV; (+2/0) at 0.85 eV; (0/−1) at 1.80 eV; (−1/−2) at 2.95 eV.", "At a charge of −1, with one unpaired electron and 87% of the atoms' spin on one Cu, it has 4 N at 1.95 to 2.14 Å, where Y had 4 N at 2.12 to 2.21 Å. At a charge of 0, with two unpaired electrons and 85% of the atoms' spin on one Cu and two N, it has 4 N at 1.98 to 2.02 Å, where Y had 4 N at 2.12 to 2.21 Å. At a charge of +2, with two unpaired electrons and 84% of the atoms' spin on one Cu and two N, it has 4 N at 1.88 to 2.10 Å, where Y had 4 N at 2.12 to 2.21 Å, and lies 0.6 Å off the site, and 2 N atoms have moved 0.9 Å off their sites, and two N have formed a bond of 1.42 Å. At a charge of +4, it has 2 N at 1.87 Å, where Y had 4 N at 2.12 to 2.21 Å (of which 2 N are now 2.50 to 2.72 Å away), and lies 1.1 Å off the site, and one N atom has moved 1.8 Å off its site, and two N have formed a bond of 1.25 Å.", "The defect's own relaxation in DD-RSH-CAM gained 0.47 eV at +4, 0.17 eV at +3, 0.12 eV at +2, 0.47 eV at +1, 0.18 eV at 0, 0.06 eV at −1 and 0.05 eV at −2.", "At a charge of 0 the defect can capture an electron from the conduction-band bottom, which frees 2.62 eV. The atoms then move, by 2.1 amu^½ Å in mass-weighted distance, and give 0.74 eV to phonons, so the emission peaks at 1.88 eV. Of that relaxation, 0.21 eV is the correction for the cell's size, mostly for the ions' polarisation beyond it. The motion and its forces are only those within the cell. By the forces that set off that motion, the phonons' mean energy is 69 meV, and so the Huang–Rhys factor is 11. That makes the band 0.53 eV wide at half its height in the cold, and 0.57 eV at 300 K. The two states' parabolas cross 1.2 eV up, which is the classical barrier to capture without light. Any error in DD-RSH-CAM's gap passes into these energies. Stiff modes rule the phonons' mean energy, so the Huang–Rhys factor is a lower bound. This isn't the light of a transition within Cu's own d or f shells, which wasn't calculated. This hybrid's light, as it's calculated here, wasn't checked against measurement.", "Where Cu has a partly filled d or f shell, its levels are less sure, since its starting structures and spins come from semilocal functionals, and a hybrid too can misplace such a shell.", "The search can miss holes that are trapped on separate anions, and the hybrid was given a further start for them only where its notes say so, on one choice of atoms. So a state with several holes may lie lower than any here, by some tenths of an eV or more, which would move or add levels on the valence band's side.", "A further hole began with its spin parallel to the others. "]}, "run_times": ["HSE06 single point, with a search for lower states, in our DFT code, 2 runs (72 atoms): 175 to 1,360 s each on 8 vCPUs (AMD EPYC, Intel Xeon).", "HSE06 relaxation, with a search for lower states, in our DFT code, 12 runs (72 atoms): 117 to 2,920 s each on 8 vCPUs (AMD EPYC, Intel Xeon).", "HSE06 band edges of the host in our DFT code (8 atoms): 15 s on 16 vCPUs (AMD EPYC).", "HSE06 relaxation of the host's own cell in our DFT code (8 atoms): 34 s on 8 vCPUs (AMD EPYC).", "HSE06 band edges of the host in our DFT code (8 atoms): 35 s on 8 vCPUs (Intel Xeon).", "DD-RSH-CAM single point, with a search for lower states, in our DFT code, 2 runs (72 atoms): 261 to 1,482 s each on 8 vCPUs (AMD EPYC, Intel Xeon).", "DD-RSH-CAM relaxation, with a search for lower states, in our DFT code, 12 runs (72 atoms): 179 to 4,852 s each on 8 vCPUs (AMD EPYC, Intel Xeon).", "DD-RSH-CAM band edges of the host in our DFT code (8 atoms): 25 s on 16 vCPUs (AMD EPYC).", "DD-RSH-CAM relaxation of the host's own cell in our DFT code (8 atoms): 42 s on 8 vCPUs (AMD EPYC).", "DD-RSH-CAM band edges of the host in our DFT code (8 atoms): 39 s on 8 vCPUs (AMD EPYC).", "HSE06 single point of a reference in our DFT code, 2 runs (1 to 2 atoms): 15 to 66 s each on 8 vCPUs (AMD EPYC, Intel Xeon).", "r²SCAN single point, with a search for lower states, in our DFT code, 6 runs (72 atoms): 29 to 180 s each on 8 vCPUs (AMD EPYC, Intel Xeon).", "r²SCAN single point of a reference in our DFT code, 2 runs (1 to 2 atoms): 4 to 10 s each on 8 vCPUs (AMD EPYC, Intel Xeon).", "G₀W₀ of the host in our DFT code (8 atoms): 34 s on 16 vCPUs (Intel Xeon).", "G₀W₀ of a doped supercell in our DFT code, 3 runs (72 atoms): 63 to 75 s each on 16 vCPUs (AMD EPYC, Intel Xeon)."]}